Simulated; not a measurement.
{"formula": "BaRhBiSb", "space_group": "Cmcm", "property": "electric field gradients and quadrupole couplings", "method": {"name": "r²SCAN+rVV10", "program": "dft", "known_error": "In our tests on 74 crystals, 83 quadrupole couplings of various elements lay typically 10% from the measured ones, and within 25% four times in five, though small ones can be far off."}, "notes": ["The gradients are for atoms at rest. Vzz is the tensor's principal value of largest size. A coupling is the size of eQVzz/h, for the isotope's tabulated quadrupole moment Q (Stone, IAEA, INDC(NDS)-0833, 2021, and for Bi arXiv:2503.19488). The gradients are calculated with harder PAW data than usual, which can change the gradients at elements other than Bi by about a tenth.", "Spin–orbit coupling is left out, which can move the gradients at and beside Bi and Sb. In our tests it moved some heavy elements' by next to nothing, and Bi's in Bi₂Se₃ by over half."], "caution": "Some of these results are doubtful; see the notes after them.", "structure": {"cell": {"a": 4.87, "b": 18.944, "c": 4.887}, "sites": [["Ba", "4c", 0, 0.1098, 0.25], ["Rh", "4c", 0, 0.3059, 0.25], ["Bi", "4c", 0, 0.4486, 0.25], ["Sb", "4c", 0, 0.7494, 0.25]], "relaxed_in": "r²SCAN+rVV10", "starting_structure": "a calculated one from the Open Quantum Materials Database"}, "values": {"sites": {"Ba": {"Vzz_1e21_V_per_m2": -1.64, "asymmetry": 0.1, "isotope": "137Ba", "quadrupole_coupling_size_MHz": 9.34, "highest_NQR_line_MHz": 4.68}, "Rh": {"Vzz_1e21_V_per_m2": -2.36, "asymmetry": 0.77}, "Bi": {"Vzz_1e21_V_per_m2": -60.9, "asymmetry": 0.52, "Vzz_axis": "along a", "isotope": "209Bi", "quadrupole_coupling_size_MHz": 621, "highest_NQR_line_MHz": 101}, "Sb": {"Vzz_1e21_V_per_m2": -16.9, "asymmetry": 0.14, "isotope": "121Sb", "quadrupole_coupling_size_MHz": 222, "highest_NQR_line_MHz": 66.4}}}, "ground_state": {"method": "r²SCAN+rVV10", "program": "dft", "energy_above_hull_meV_per_atom": 5, "magnetic_order": "none"}, "notes_on_the_results": {"notes": ["By Löwdin's projections, Bi's p orbital along the axis of Vzz holds 1.32 electrons, and the two across it 1.01 each on average. These counts move charge from anions to cations, so they compare only between sites with like neighbours, and to about 0.03 electron. In our tests such counts followed large changes of a gradient, but not always those of about 10%.", "At Ba, Rh and Sb, a coarser mesh of k-points may change the gradient by up to a quarter, or by 0.04 × 10²¹ V/m² where it is small."]}, "run_times": {"this_property": ["r²SCAN+rVV10 single point with electric field gradients, 2 runs (8 atoms, 800 eV cutoff): 45 s (972 k-points) and 83 s (1,944 k-points) on 16 vCPUs (AMD EPYC).", "r²SCAN+rVV10 single point (8 atoms, 400 k-points): 15 s on 16 vCPUs (AMD EPYC).", "Together these used 38 vCPU-minutes."]}}